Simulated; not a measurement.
{"formula": "TiNbMnRu", "space_group": "P4mm", "property": "optical response and colour of a metal", "method": {"name": "r²SCAN", "program": "dft", "known_error": "In our tests on 21 metals, its reflectance near 633 nm missed the measured one by 4 percentage points in the median, but by 19 to 28 in copper, TiN and AuAl₂, and in an earlier test by 38 in VN."}, "notes": ["The spectrum is that of independent particles, without local fields or spin–orbit coupling. The free electrons' damping isn't calculated, but taken as 0.1 eV. The transitions between bands are smeared by 0.1 eV, and their lifetimes, which would smooth peaks and dips, are left out.", "A reflectance is a flat surface's at normal incidence, and the colour is that of its mirror reflection in daylight. They and ε are means over polarisations. The film is free-standing and has that mean ε, and the sunlight is AM1.5G. The sphere is far smaller than the wavelength, and a value for a range is a mean over photon energy.", "The lowest plasmon is taken as the first energy at which ε₁ rises through zero with an ε₂ under 2, or under 5 if that zero is sharp. The strongest peak of energy loss can lie far higher. Over 8 eV ε₁ often grazes zero, so the plasmon can be many eV wide, and another zero could have counted. Its energy hasn't been tested against measurement."], "structure": {"cell": {"a": 3.062, "c": 6.126}, "sites": [["Ti", "1a", 0, 0, 0], ["Nb", "1a", 0, 0, 0.4813], ["Mn", "1b", 0.5, 0.5, 0.241], ["Ru", "1b", 0.5, 0.5, 0.7477]], "relaxed_in": "r²SCAN", "starting_structure": "a calculated one from the Alexandria database"}, "values": {"unscreened_plasma_energy_of_free_electrons_eV": 4.07, "least_unscreened_plasma_energy_over_polarisations_eV": 3.6, "polarisation_of_plasmon_and_onset": "across c", "lowest_plasmon_eV": 10.77, "interband_onset_eV": null, "reflectance_percent": {"450 nm": 60, "550 nm": 62, "633 nm": 59, "650 nm": 59}, "permittivity_at_633_nm": {"ε1": 19, "ε2": 36}, "interband_ε2": {"0.5 eV": 52, "0.75 eV": 19, "1 eV": 18, "1.25 eV": 25, "1.5 eV": 29, "2 eV": 36, "3 eV": 28, "5 eV": 16}, "colour_CIELAB": {"L*": 82, "a*": -2, "b*": 1, "C*": 2}, "sunlight_absorbed_by_an_opaque_piece_percent": 41, "daylight_through_a_10_nm_film_percent": 10, "width_of_hyperbolic_range_eV": 0.0, "absorption_of_a_small_sphere_in_water_um2_per_um3": {"400 to 700 nm": 7.0, "700 to 1350 nm": 2.8}, "mean_interband_ε2_from_800_to_2500_nm": 25}, "ground_state": {"method": "r²SCAN", "program": "dft", "energy_above_hull_meV_per_atom": 70, "magnetic_order": "none"}, "notes_on_the_results": {"notes": ["The free electrons' plasma energy is 4.07 eV (4.3 across c and 3.6 along c). The plasmon is given for light polarised across c, where the crystal conducts best. That polarisation's ε₁ first rises through zero at 0.81 eV, but with an ε₂ of 21 that is too damped to count as a plasmon. The lowest zero that is sharp, or has little loss, is the plasmon at 10.77 eV.", "Up to 8 eV, the mean ε₂ of the transitions between bands has a local peak of 42 at 2.2 eV. For light polarised across c, the ε₂ of the transitions between bands is already over 1 at 0.3 eV, the lowest energy that is looked at, so no onset is given. A clear window, in which it stays under 1 just above the plasmon, is looked for only where the plasmon lies under 5 eV.", "Between 0.5 and 5 eV, a small sphere of it in water absorbs with its most prominent peak at 0.83 eV, where its cross-section for each volume is 4.2 μm² per μm³ and ε is −1.6 + 19i for the polarisation that absorbs most. By 5 eV that cross-section has risen further, to 27. The sphere's plasmon needs ε₁ near −3.5 and a small ε₂.", "From 2.85 eV to 3.21 eV, ε₁ is negative for one polarisation and positive for another, and that is the widest of several such stretches. But to count as hyperbolic it has to be larger in size than ε₂ in both, and no such range is 0.05 eV wide. Within that stretch it comes nearest at 3.08 eV, where ε is 1.3 + 28i across c and −2.2 + 28i along c."]}, "run_times": {"this_property": ["r²SCAN single point with independent-particle optics (4 atoms, 980 k-points, 245-point k-mesh for the optics, 68 bands, k·p interpolation between the k-points): 41 s on 4 vCPUs (AMD EPYC)."]}}